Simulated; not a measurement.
{"formula": "CaLaRu2Ge2", "space_group": "P4mm", "property": "Bader charges", "method": {"name": "r²SCAN, with Bader's analysis of the density", "program": "our DFT code", "known_error": "In our tests on over 100 crystals, our DFT code's and VASP's mean charges of an element differed by 0.01 e in the median, and by about 0.3 e at most, in perchlorates, where our DFT code's match a calculation with all the electrons."}, "notes": ["A Bader charge is not an oxidation state: in a salt it's usually smaller, and in an alloy it also counts how the atoms share the space.", "Our own script averages the atoms' charges, and gives any maximum of the density on a bond between two like atoms of a non-metal or metalloid to those atoms.", "Electrons between the atoms, as in an electride, count as an atom's unless the density has a maximum there."], "values": {"mean_charges_e": {"Ca": 1.34, "La": 1.34, "Ru": -0.69, "Ge": -0.65}, "mean_basin_volumes_Å3": {"Ca": 15.1, "La": 25.5, "Ru": 19.2, "Ge": 24.7}}, "structure": {"cell": {"a": 4.345, "c": 6.802}, "sites": [["Ca", "1a", 0, 0, 0], ["La", "1b", 0.5, 0.5, 0.3777], ["Ru", "2c", 0.5, 0, 0.6919], ["Ge", "1a", 0, 0, 0.5078], ["Ge", "1b", 0.5, 0.5, 0.8735]], "relaxed_in": "r²SCAN", "starting_structure": "a calculated one from the Open Quantum Materials Database"}, "ground_state": {"method": "r²SCAN", "program": "our DFT code", "energy_above_hull_meV_per_atom": 0, "magnetic_order": "none"}, "run_times": {"this_property": ["Our DFT code, r²SCAN single point with Bader charges (6 atoms, 640 k-points): 25 s on 4 vCPUs (AMD EPYC)."]}}